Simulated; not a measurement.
{"formula": "Cs5TlCl6", "space_group": "C2/m", "property": "refractive index and optical absorption", "method": {"name": "r²SCAN with spin–orbit coupling, by independent particles, with the shift that would give HSE06's gap without the coupling, and without excitons, local fields or phonons", "program": "dft", "known_error": "In our tests it missed 15 measured gaps of compounds of Tl, Pb or Bi by 0.4 eV on average, mostly too low, and eight refractive indices were 4% too high."}, "notes": ["Each transition is smeared by 0.1 eV, which limits how well an onset is placed.", "In our tests on five halides of Tl or Pb, HSE06's gap with the coupling was 0.4 to 1.0 eV narrower than the measured one.", "The remaining notes are on the crystal's structure and ground state.", "Without spin–orbit coupling, the gap in r²SCAN+rVV10 of a halide of Tl or Pb is typically about 10% too narrow.", "With spin–orbit coupling a gap in r²SCAN+rVV10 is usually too narrow, so it needn't be nearer the real one than the gap without."], "structure": {"cell": {"a": 8.364, "b": 14.477, "c": 8.352, "beta": 109.53}, "sites": [["Cs", "2a", 0, 0, 0], ["Cs", "4g", 0, 0.3303, 0], ["Cs", "4h", 0, 0.1657, 0.5], ["Tl", "2d", 0, 0.5, 0.5], ["Cl", "4i", 0.2633, 0, 0.7444], ["Cl", "8j", 0.2394, 0.3406, 0.7409]], "relaxed_in": "r²SCAN+rVV10", "starting_structure": "a calculated one from the Alexandria database"}, "values": {"refractive_index_at_long_wavelengths": 1.66, "electronic_permittivity": 2.74, "refractive_index_at_589_nm": 1.68, "birefringence_at_long_wavelengths": 0.001, "birefringence_at_589_nm": 0.001, "abbe_number": 33, "onset_of_direct_absorption_at_1_per_μm_eV": 5.17, "onset_above_band_gap_eV": 0.0, "onset_of_direct_absorption_at_10_per_μm_eV": 5.17, "direct_absorption_at_589_nm_per_μm": 0, "efficiency_of_an_ideal_solar_cell_0.5_μm_thick_by_direct_absorption_percent": 0.0}, "ground_state": {"method": "r²SCAN+rVV10", "program": "dft", "energy_above_hull_meV_per_atom": 44, "magnetic_order": "none"}, "notes_on_the_results": {"notes": ["Every transition is moved up by 0.56 eV, which without the coupling would make the least direct gap 5.68 eV, as in HSE06. The coupling narrows r²SCAN's least direct gap by 0.50 eV, to 4.61 eV, which the shift makes 5.17 eV. It narrows r²SCAN's band gap by 0.50 eV, and the same change turns the 5.68 eV in HSE06 into 5.17 eV.", "Up to 12 eV, the mean ε₂, smoothed by 0.1 eV, has 5 peaks, of which the lowest in energy and the most prominent are 1.6 at 5.3 eV, 2.9 at 6.1 eV, 2.9 at 7.0 eV and 3.4 at 10.0 eV.", "Without the coupling, by the same functional and shift, absorption would reach 1 per μm at 5.68 eV, which is at its band gap of 5.68 eV; the index at 589 nm would be 1.68; the Abbe number would be 35.6; a film's efficiency would be 0.0%."]}, "run_times": {"this_property": ["r²SCAN single point (12 atoms, 3×3×3 k-mesh): 9 s on 4 vCPUs (Intel Xeon).", "r²SCAN single point (12 atoms, 100 k-points): 12 s on 16 vCPUs (Intel Xeon).", "r²SCAN single point with band energies, 2 runs (12 atoms, 3×3×3 k-mesh): 7 s (bands at 75 k-points) and 9 s (bands at 44 k-points) on 16 vCPUs.", "r²SCAN single point with band energies (12 atoms, 3×3×3 k-mesh, bands at 17 k-points): 23 s on 4 vCPUs (Intel Xeon).", "HSE06 single point with band energies (12 atoms, 18 k-points, bands at 8 k-points): 13 s on 16 vCPUs (AMD EPYC).", "r²SCAN+SOC single point with band energies (12 atoms, 3×3×3 k-mesh, with a search for the band edges over many further k-points): 24 s on 16 vCPUs (Intel Xeon).", "r²SCAN+SOC single point with independent-particle optics (12 atoms, 4×4×4 k-mesh, 8×8×8 k-mesh for the optics, 260 bands): 9.9 min on 16 vCPUs (Intel Xeon).", "r²SCAN single point with independent-particle optics (12 atoms, 4×4×4 k-mesh, 8×8×8 k-mesh for the optics, 130 bands): 36 s on 16 vCPUs (AMD EPYC).", "r²SCAN single point with independent-particle optics (12 atoms, 36 k-points, 130 bands, k·p interpolation between the k-points): 96 s on 4 vCPUs (Intel Xeon).", "Together these used 3.2 vCPU-hours."]}}